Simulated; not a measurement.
{"formula": "PrCo4B4", "space_group": "P4_2/n", "property": "electric field gradients and quadrupole couplings", "method": {"name": "r²SCAN", "program": "our DFT code", "known_error": "In our tests on 74 crystals, none a known magnet or with a U, 83 quadrupole couplings lay typically 10% from the measured ones, but small ones can be far off, and in four salts with nearly degenerate d orbitals Fe's Mössbauer splittings were mostly 1.6 to 3 times too large."}, "notes": ["The gradients are for atoms at rest. Vzz is the tensor's principal value of largest size. A coupling is the size of eQVzz/h, for the isotope's tabulated quadrupole moment Q (Stone, IAEA, INDC(NDS)-0833, 2021).", "The gradients are those of the magnetic state, whose order, uneven filling of the orbitals or slight distortion can give a site a gradient or an asymmetry that the structure's symmetry forbids. Where it makes a site's atoms differ, the largest is given. An NQR line leaves out the hyperfine field of that order, which would split it.", "In our tests on five metals of lanthanides with 4f in the core, each relaxed in both codes, our DFT code's and VASP's gradients at atoms other than the lanthanide and Pt differed by up to a quarter, and small ones and their asymmetries by more.", "Any hyperfine field from the 4f moments of Pr is left out.", "The remaining notes are on the crystal's structure and ground state.", "Pr is calculated as trivalent, with its 4f electrons held in the core, so their moment and levels are left out. Its PAW file is pslibrary's, regenerated with an added f projector that was set by agreement with VASP.", "r²SCAN can give a metal moments that are too large, or that the real one lacks, and can choose the wrong order."], "caution": "Some of these results are doubtful; see the notes after them.", "values": {"sites": {"Pr": {"Vzz_1e21_V_per_m2": null}, "Co": {"Vzz_1e21_V_per_m2": 1.77, "asymmetry": 0.63, "isotope": "59Co", "quadrupole_coupling_size_MHz": 18.0, "highest_NQR_line_MHz": 3.7}, "B": {"Vzz_1e21_V_per_m2": 1.15, "asymmetry": 0.22, "Vzz_axis": "at right angles to c", "isotope": "11B", "quadrupole_coupling_size_MHz": 1.12, "highest_NQR_line_MHz": 0.566}}}, "structure": {"origin_choice": 2, "cell": {"a": 7.116, "c": 3.747}, "sites": [["Pr", "2a", 0.25, 0.25, 0.25], ["Co", "8g", 0.1122, 0.6413, 0.1481], ["B", "8g", 0.0453, 0.9148, 0.1492]], "relaxed_in": "r²SCAN", "starting_structure": "a calculated one from the Materials Project"}, "ground_state": {"method": "r²SCAN", "program": "our DFT code", "energy_above_hull_meV_per_atom": null, "magnetic_order_without_4f_moments": "ferromagnetic"}, "notes_on_the_results": {"notes": ["In 10²¹ V/m², Vzz comes out as +22.7 (asymmetry 0.00) at Pr. That isn't given as a value, since the 4f electrons are frozen as a round shell, which leaves out their own gradient.", "By Löwdin's projections, B's p orbital along the axis of Vzz holds 0.82 electrons, and the two across it 0.94 each on average. These counts move charge from anions to cations, so they compare only between sites with like neighbours, and to about 0.03 electron. In our tests an imbalance of under 0.2 electron followed the gradient poorly.", "At Co, a coarser mesh of k-points may change the gradient by up to a quarter, or by 0.04 × 10²¹ V/m² where it is small."]}, "run_times": {"this_property": ["Our DFT code, r²SCAN single point with electric field gradients, 2 runs (18 atoms, spin-polarised): 47 s (450 k-points) and 5.7 min (980 k-points) on 16 vCPUs (Intel Xeon).", "Our DFT code, r²SCAN single point (18 atoms, 450 k-points, spin-polarised): 40 s on 16 vCPUs (Intel Xeon).", "Together these used 1.9 vCPU-hours."]}}